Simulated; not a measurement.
{"formula": "Sc8CTe4Se3", "space_group": "R-3m", "property": "relaxed structure and formation energy", "method": {"name": "r²SCAN", "program": "dft", "known_error": "On compounds other than oxides and halides in our tests, it missed measured formation enthalpies by 0.06 eV per atom and volumes by 1.6% on average. Its competing phases and elements may have used any of our builds. Put on one zero, their energies agreed within 0.13 meV per atom in nine of ten, but about one magnetic run in fifty ended in another state."}, "notes": ["A learned potential took the relaxation's first steps, and DFT finished it. No distortion of lower symmetry was looked for, except any that an order of spins or orbitals brings, so the crystal may be unstable against one.", "The values with spin–orbit coupling rest on a further run, with no atom moved. All the others leave it out.", "The hull is built from a list of measured and predicted phases of these elements, in the same method. Most of those were relaxed by a learned potential and then loosely by DFT, which in a few left the potential's cell as it was.", "In our tests the cohesive energies of 22 transition metals missed by 0.4 eV per atom on average, and a compound carries its elements' errors in proportion.", "The states at the Fermi level are averaged over about 0.1 eV.", "A label such as Sc1 counts that element's sites, in the structure's order.", "Our list of phases has no other structure of this formula, so none was compared."], "values": {"formation_energy_eV_per_atom": -1.449, "energy_above_hull_meV_per_atom": 39, "cohesive_energy_eV_per_atom": 4.98, "band_gap_eV": 0.0, "states_at_fermi_level_per_eV_per_atom": 0.4, "unenhanced_sommerfeld_coefficient_mJ_per_K2_per_mol_of_atoms": 0.93, "density_g_per_cm3": 5.32, "volume_Å3_per_atom": 21.84, "magnetic_order": "none", "formation_energy_with_spin_orbit_eV_per_atom": -1.444, "band_gap_with_spin_orbit_eV": 0.0, "states_at_fermi_level_with_spin_orbit_per_eV_per_atom": 0.4, "dimensions_of_bonding": 3, "is_polar": false, "nearest_neighbours_Å": {"Sc–C": 2.35, "Sc–Se": 2.67, "Sc–Te": 2.93}, "neighbours": {"Sc1": "3 Se at 2.67 Å and 3 Te at 2.93 Å [ScSe₃Te₃ octahedron, angles 84 to 94°]", "Sc2": "1 C at 2.35 Å, 2 Se at 2.74 Å, 3 Te (2 at 2.93 and 1 at 3.24 Å) and 4 Sc (2 at 3.24 and 2 at 3.41 Å) [ScCSe₂Te₃ octahedron, uneven bonds, angles 78 to 100°]", "C": "6 Sc at 2.35 Å", "Te1": "6 Sc at 3.24 Å", "Te2": "6 Sc at 2.93 Å", "Se": "6 Sc (2 at 2.67 and 4 at 2.74 Å)"}, "lowest_mixture_of_other_formulas": [{"formula": "Sc2TeSe", "space_group": "P6_3/mmc", "share_of_atoms": 0.5, "formation_energy_eV_per_atom": -1.611, "structure_is_by_analogy": true}, {"formula": "ScTe", "space_group": "P6_3/mmc", "share_of_atoms": 0.25, "formation_energy_eV_per_atom": -1.342, "structure_is_from": "the Materials Project"}, {"formula": "Sc2CSe", "space_group": "P6_3/mmc", "share_of_atoms": 0.25, "formation_energy_eV_per_atom": -1.387, "structure_is_from": "OQMD"}], "energy_above_that_mixture_meV_per_atom": 39}, "structure": {"cell": {"a": 7.82, "c": 19.794}, "sites": [["Sc", "6c", 0, 0, 0.2613], ["Sc", "18h", 0.1453, 0.8547, 0.0652], ["C", "3a", 0, 0, 0], ["Te", "3b", 0, 0, 0.5], ["Te", "9d", 0.5, 0, 0.5], ["Se", "9e", 0.5, 0, 0]], "relaxed_in": "r²SCAN", "before_relaxation": {"source": "a calculated one from the Alexandria database", "space_group": "R-3m", "cell": {"a": 7.829, "c": 19.885}, "sites": [["Sc", "6c", 0, 0, 0.2615], ["Sc", "18h", 0.1452, 0.8548, 0.0652], ["C", "3a", 0, 0, 0], ["Te", "3b", 0, 0, 0.5], ["Te", "9d", 0.5, 0, 0.5], ["Se", "9e", 0.5, 0, 0]]}}, "notes_on_the_results": {"notes": ["Through its 3 Te and 3 Se, Sc1 shares edges with 12 Sc, and corners with 6 Sc (Sc–Se/Te–Sc 180°). Through its 1 C, 3 Te and 2 Se, Sc2 shares edges with 12 Sc, and corners with 6 Sc (Sc–C/Se/Te–Sc 180°).", "The formation energy is relative to hcp Sc (ferromagnetic in r²SCAN, unlike the real metal; the moments lower that metal by about 40 meV per Sc atom), graphite, trigonal Te and trigonal Se.", "No lower state came from starting with parallel or opposed spins."]}, "run_times": {"relaxation_and_ground_state": ["The learned potential PET-MAD, first guess at the structure, which DFT may not use (16 atoms): 12 s on 4 vCPUs (AMD EPYC).", "r²SCAN single point, 6 runs (16 atoms): from 11 s (98 k-points, light settings) to 34 s (98 k-points, spin-polarised, light settings) on 4 vCPUs (AMD EPYC), summing to 2.4 min.", "r²SCAN single point, 5 runs: from 18 s (16 atoms, 98 k-points, spin-polarised, light settings) to 23 s (16 atoms, 9×9×9 k-mesh) on 16 vCPUs (AMD EPYC), summing to 99 s.", "r²SCAN relaxation (16 atoms, 5×5×5 k-mesh, 5 steps): 14 s on 16 vCPUs (AMD EPYC).", "r²SCAN single point with band energies (16 atoms, 5×5×5 k-mesh, bands at 90 k-points): 18 s on 16 vCPUs (AMD EPYC).", "r²SCAN single point with density of states (16 atoms, 4×4×4 k-mesh, 8×8×8 k-mesh for the density of states): 12 s on 16 vCPUs (AMD EPYC).", "r²SCAN+SOC single point with density of states (16 atoms, 4×4×4 k-mesh, 8×8×8 k-mesh for the density of states): 52 s on 16 vCPUs (AMD EPYC).", "Together these used 62 vCPU-minutes."]}}